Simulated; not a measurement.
{"formula": "La2HfO5", "space_group": "Pnma", "property": "Seebeck coefficient against doping and temperature", "of": {"carriers": "electrons"}, "method": {"name": "Boltzmann equation at a constant relaxation time, on HSE06's bands with spin–orbit coupling, as our own script fitted them to its levels and r²SCAN's", "program": "The DFT code and BoltzTraP2 26.3.1", "known_error": "In our only tests with gaps over 1 eV in r²SCAN, on three oxides and TiCoSb, whose gaps reach 2.2 eV, it fell short of all 14 measured coefficients, typically by a third. Our checks add no k-points between the lines that a note describes, so a value can occasionally be off by several times what they show, above all where many bands cross near an edge, as in a supercell."}, "notes": ["Each mass is that of one parabolic band with as many electrons and the same conductivity or Seebeck coefficient.", "The values without an axis are for grains of all orientations side by side.", "While one sign of carrier conducts, the coefficient depends on how the relaxation time changes with energy, and not on its length. The second set of values has scattering in proportion to the density of states, which in doped crystals missed measurements by more, nearly always falling short, and sometimes had the wrong sign.", "Doping only moves the Fermi level in the static crystal's bands, which is crude at 10²¹ per cm³. Phonon drag and polarons are left out, and whether the crystal can be so doped or so heated isn't calculated.", "The remaining notes are on the crystal's structure and ground state.", "The gap in r²SCAN is typically 20 to 30% too narrow, by our tests."], "values": {"net_doping_per_cm3": [1e+18, 1e+19, 1e+20, 1e+21], "seebeck_coefficient_microvolt_per_K": {"300 K": [-410, -218, -71, -49], "600 K": [-505, -310, -140, -77], "900 K": [-582, -386, -208, -102]}, "seebeck_coefficient_with_scattering_by_density_of_states_microvolt_per_K": {"300 K": [-363, -175, -40, 74], "600 K": [-450, -255, -85, 37], "900 K": [-512, -315, -133, 8]}, "seebeck_coefficient_by_axis_microvolt_per_K": {"a": {"300 K": [-408, -217, -70, -21], "600 K": [-502, -306, -135, -47], "900 K": [-572, -376, -194, -74]}, "b": {"300 K": [-410, -219, -69, -78], "600 K": [-508, -313, -148, -109], "900 K": [-600, -404, -231, -132]}, "c": {"300 K": [-411, -220, -74, -34], "600 K": [-505, -309, -136, -59], "900 K": [-575, -379, -197, -85]}}, "conductivity_over_relaxation_time_1e18_per_ohm_m_s": {"300 K": [0.052, 0.52, 4.8, 25], "600 K": [0.048, 0.48, 4.4, 21], "900 K": [0.038, 0.38, 3.4, 18]}, "conductivity_over_relaxation_time_by_axis_1e18_per_ohm_m_s": {"a": {"300 K": [0.051, 0.51, 4.6, 21], "600 K": [0.047, 0.46, 4.2, 17], "900 K": [0.036, 0.35, 3.1, 14]}, "b": {"300 K": [0.05, 0.5, 4.5, 32], "600 K": [0.046, 0.46, 4.2, 27], "900 K": [0.038, 0.38, 3.5, 23]}, "c": {"300 K": [0.055, 0.55, 5.2, 22], "600 K": [0.052, 0.51, 4.7, 19], "900 K": [0.04, 0.4, 3.5, 16]}}, "fermi_level_above_the_conduction_band_bottom_eV": {"300 K": [-0.06, 0.01, 0.14, 0.4], "600 K": [-0.17, -0.05, 0.12, 0.35], "900 K": [-0.33, -0.14, 0.06, 0.31]}, "conductivity_mass_in_electron_masses": {"300 K": [0.54, 0.54, 0.59, 1.1], "600 K": [0.59, 0.59, 0.65, 1.3], "900 K": [0.74, 0.75, 0.84, 1.6]}, "seebeck_mass_in_electron_masses": {"300 K": [0.52, 0.52, 0.53, 1.6], "600 K": [0.55, 0.55, 0.59, 1.3], "900 K": [0.66, 0.67, 0.74, 1.2]}, "highest_power_factor_over_relaxation_time_1e10_W_per_m_K2_s": {"300 K": 6.0, "600 K": 13, "900 K": 19}, "doping_at_that_power_factor_per_cm3": {"300 K": 1e+21, "600 K": 1e+21, "900 K": 7e+20}, "seebeck_coefficient_at_that_power_factor_microvolt_per_K": {"300 K": -49, "600 K": -77, "900 K": -112}, "with_a_coefficient_of_at_least_100_microvolt_per_K": {"highest_power_factor_over_relaxation_time_1e10_W_per_m_K2_s": {"300 K": 2.9, "600 K": 9.2}, "doping_at_that_power_factor_per_cm3": {"300 K": 3e+19, "600 K": 2e+20}, "seebeck_coefficient_at_that_power_factor_microvolt_per_K": {"300 K": -137, "600 K": -101}}, "gap_of_these_bands_eV": 5.56}, "structure": {"cell": {"a": 11.179, "b": 3.945, "c": 11.897}, "sites": [["La", "4c", 0.1101, 0.25, 0.2212], ["La", "4c", 0.1324, 0.25, 0.5629], ["Hf", "4c", 0.179, 0.25, 0.8821], ["O", "4c", 0.0118, 0.25, 0.8403], ["O", "4c", 0.2304, 0.25, 0.046], ["O", "4c", 0.2642, 0.25, 0.3857], ["O", "4c", 0.2632, 0.25, 0.7327], ["O", "4c", 0.4966, 0.25, 0.1023]], "relaxed_in": "r²SCAN", "starting_structure": "a calculated one from the Materials Project"}, "ground_state": {"method": "r²SCAN", "program": "dft", "energy_above_hull_meV_per_atom": 30, "magnetic_order": "none"}, "notes_on_the_results": {"notes": ["The bands are r²SCAN's, corrected by a fit to HSE06's own levels at 34 k-points. Near the edges the fit misses a point that is left out of it by about 6 meV, on average.", "The bands have a gap of 5.56 eV, against a gap of 4.59 eV in r²SCAN with spin–orbit coupling. HSE06 places f bands only roughly, so these results would be unreliable if the narrow f bands of La lay near a band edge, which this calculation doesn't tell.", "Within 0.3 eV of their bottom, the conduction bands have minima at Γ (one valley).", "The sums count the calculated bands' states within 1.2 eV of the band edges, with BoltzTraP2's limit on the Fermi function's argument (fd._FD_XMAX) set to 60. For the second set, our script finds the mean squared velocity at each energy in bins of 0.005 meV, on up to eight randomly shifted k-meshes.", "BoltzTraP2 interpolated the bands from 342 k-points that symmetry leaves distinct, and misses further points near the edges by about 2 meV. The crystal's lattice planes lie up to 11.9 Å apart, so each k-point near a band edge was put on a line of 16 across the zone, at right angles to those planes. As a check, the sums were repeated with lines of half as many, and with a Fourier series that is smoother from one line to the next, each time with other random shifts. That changes the given tables of Seebeck coefficients and conductivities by 5% or less, with a coefficient's size taken as at least 86 μV/K and at most 500.", "The highest power factor is sought among the dopings of 10¹⁷ to 10²¹ per cm³ that give the coefficient the carriers' own sign, and leave the Fermi level within 0.5 eV of the gap. At 300 and 600 K it is still rising at one of those limits. At 300 and 600 K its coefficient is under 100 μV/K in size, so the carriers' own conduction of heat would leave a poor thermoelectric."]}, "run_times": {"this_property": ["r²SCAN+SOC single point with band energies, 7 runs (32 atoms, 20 k-points): from 24 s (bands at 4 k-points) to 71 s (bands at 27 k-points) on 16 vCPUs, summing to 5.2 min.", "Gaussian-process model of a hybrid's correction to the bands, 3 runs: 1 to 2 s each on 4 vCPUs (Intel Xeon), summing to 4 s.", "HSE06+SOC single point with band energies, 5 runs (32 atoms, 6 k-points, bands at 6 k-points, light settings): 2.1 to 3.2 min each on 32 vCPUs, summing to 13 min.", "r²SCAN+SOC single point with band energies, 7 runs (32 atoms, 20 k-points): from 2.3 min (bands at 39 k-points) to 5.1 min (bands at 40 k-points) on 16 vCPUs (Intel Xeon), summing to 24 min.", "BoltzTraP2, band interpolation and Boltzmann transport, 3 runs (32 atoms, 31 bands): from 28 s (185 irreducible k-points) to 35 s (342 irreducible k-points) on 4 vCPUs (AMD EPYC), summing to 97 s.", "BoltzTraP2, band interpolation and search for valleys (32 atoms, 31 bands, 70 irreducible k-points): 3 s on 4 vCPUs (AMD EPYC).", "Together these used 15 vCPU-hours."]}}